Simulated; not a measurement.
{"formula": "Mn3Si", "space_group": "Fm-3m", "property": "phonon spectrum", "method": {"name": "harmonic phonons by finite displacements in r²SCAN", "program": "The DFT code for the forces and phonopy 4.13 for the interpolation, with our own scripts for the force constants and sums", "known_error": "In our tests on crystals that r²SCAN makes magnetic metals, the highest optical frequency at Γ, without any longitudinal shift, was typically 4% from the measured one and at worst 19% (12 crystals), but it gave a stable ferromagnet (hcp Co) a large imaginary mode in two programs."}, "notes": ["The force constants are from frozen waves at 6 distinct wavevectors, on a superlattice that is at least 11 Å across.", "The electrons are smeared by 0.15 eV, which weakens any anomaly that comes from the Fermi surface.", "The sums over the modes are given whether or not the crystal survives to each temperature, and leave out anharmonicity, thermal expansion, the electrons' part and the spins' part.", "The forces are those of its calculated ferrimagnetic order at 0 K.", "The k-points can move a metal's low modes far: in our tests a denser mesh raised one by half in one metal, and made a large imaginary one real in another.", "An instability that the Fermi surface causes between the calculated wavevectors could be missed, as could a weak one to a uniform strain.", "The Debye temperature is that of a Debye spectrum with the same mean frequency, and can lie far from the usual one, which rests on the sound waves.", "The dispersion's lines are in the reciprocal axes of the conventional cell, and run from Γ up to the wave that doubles the primitive cell. A point with * is interpolated, which is least sure for the lowest branches, and can make a real mode imaginary.", "The remaining notes are on the crystal's structure and ground state.", "A real form can lie above another if it is made at high pressure or temperature. DFT can also misrank two forms, as r²SCAN puts rutile above anatase, and hcp Co above bcc.", "r²SCAN can give a metal moments that are too large, or that the real one lacks, and can choose the wrong order.", "r²SCAN's large moments on Mn made several metals' volumes over 5% too large in our tests."], "caution": "The crystal's structure or ground state is in some doubt; see the notes after the results.", "structure": {"cell": {"a": 5.645}, "sites": [["Mn", "4a", 0, 0, 0], ["Mn", "8c", 0.25, 0.25, 0.25], ["Si", "4b", 0.5, 0.5, 0.5]], "relaxed_in": "r²SCAN", "starting_structure": "a measured one from the Crystallography Open Database"}, "values": {"has_imaginary_modes": false, "highest_frequency_cm-1": 370, "optical_frequencies_at_gamma_cm-1": [263, 263, 263, 298, 298, 298, 352, 352, 352], "frequencies_at_zone_boundary_cm-1": {"L": [154, 155, 155, 183, 184, 184, 277, 299, 299, 325, 352, 352], "X": [166, 166, 194, 230, 244, 246, 246, 247, 247, 284, 370, 370]}, "dispersion_cm-1": {"(ζ, 0, 0)": {"ζ = 0": [0, 0, 0, 263, 263, 263, 298, 298, 298, 352, 352, 352], "ζ = 1/4*": [66, 66, 86, 247, 247, 262, 280, 301, 301, 337, 351, 351], "ζ = 1/2": [130, 130, 159, 213, 213, 249, 251, 299, 299, 304, 355, 355], "ζ = 3/4*": [172, 172, 198, 203, 203, 230, 240, 281, 281, 286, 365, 365], "ζ = 1": [166, 166, 194, 230, 244, 246, 246, 247, 247, 284, 370, 370]}, "(ζ, ζ, 0)": {"ζ = 0": [0, 0, 0, 263, 263, 263, 298, 298, 298, 352, 352, 352], "ζ = 1/4*": [51, 94, 145, 221, 235, 262, 281, 290, 300, 338, 348, 352], "ζ = 1/2": [107, 137, 177, 195, 235, 257, 265, 267, 291, 335, 338, 362], "ζ = 3/4*": [140, 146, 180, 217, 222, 249, 251, 255, 302, 310, 341, 365], "ζ = 1": [166, 166, 194, 230, 244, 246, 246, 247, 247, 284, 370, 370]}, "(ζ, ζ, ζ)": {"ζ = 0": [0, 0, 0, 263, 263, 263, 298, 298, 298, 352, 352, 352], "ζ = 1/8*": [41, 41, 95, 245, 257, 257, 295, 295, 297, 344, 351, 351], "ζ = 1/4*": [86, 86, 179, 202, 236, 236, 274, 295, 295, 337, 352, 352], "ζ = 3/8*": [129, 129, 162, 207, 207, 215, 253, 298, 298, 332, 353, 353], "ζ = 1/2": [154, 155, 155, 183, 184, 184, 277, 299, 299, 325, 352, 352]}}, "density_of_states": {"bin_width_cm-1": 20, "percent_of_modes": [0, 0, 0, 1, 1, 2, 6, 6, 6, 7, 9, 9, 8, 9, 11, 4, 8, 11, 4]}, "mean_frequency_cm-1": 247, "mean_frequency_by_element_cm-1": {"Mn": 238, "Si": 271}, "debye_temperature_of_the_mean_frequency_K": 473, "widest_gap_cm-1": 0, "zero_point_energy_meV_per_atom": 45.9, "vibrational_free_energy_meV_per_atom": {"50 K": 46, "100 K": 44, "200 K": 34, "298 K": 14, "600 K": -88, "1000 K": -281}, "vibrational_entropy_J_per_K_mol_atoms": {"50 K": 0.8, "100 K": 4.9, "200 K": 15.3, "298 K": 23.6, "600 K": 39.9, "1000 K": 52.4}, "isochoric_heat_capacity_J_per_K_mol_atoms": {"50 K": 2.5, "100 K": 10.3, "200 K": 19.1, "298 K": 22.0, "600 K": 24.2, "1000 K": 24.7}, "isochoric_specific_heat_at_298_K_J_per_g_K": 0.457, "mean_on_site_force_constant_N_per_m": {"Mn": 201, "Si": 132}, "rms_displacement_along_one_axis_at_298_K_Å": {"Mn": 0.064, "Si": 0.077}, "rms_displacement_along_one_axis_at_0_K_Å": {"Mn": 0.038, "Si": 0.05}}, "measured": ["Measured: heat capacity 23.87 cal/(mol K) (293 K).", "Measured: heat capacity 99.94 J/(mol K) (293 K).", "Measured: heat capacity 23.865 cal/(mol K) (298 K).", "Measured: standard entropy 103.8 J/(mol K), or 25.95 J/(K·mol of atoms) (cubic, 298 K).", "Measured: standard entropy 103.8 J/(mol K) (cubic, 298 K)."], "ground_state": {"method": "r²SCAN", "program": "dft", "energy_above_hull_meV_per_atom": 80, "magnetic_order": "ferrimagnetic"}, "notes_on_the_results": {"notes": ["The zone's boundary is listed only where a wave doubles the cell. The softest mode there has 67% of its kinetic energy on Si and 33% on Mn, and moves the atoms mostly along the wavevector. Si moves furthest.", "The spectrum has no gap wider than 6 cm⁻¹.", "The remaining notes are on the crystal's structure and ground state.", "The crystal lies 80 meV per atom above another structure of this formula, one from our own calculations in space group I4/mmm."]}, "run_times": {"this_property": ["r²SCAN single point (4 atoms, 3,456 k-points, spin-polarised): 14 s on 4 vCPUs (AMD EPYC).", "r²SCAN single point, 11 runs (spin-polarised): from 29 s (4 atoms, 3,456 k-points) to 6.5 min (16 atoms, 864 k-points) on 16 vCPUs (AMD EPYC), summing to 28 min.", "phonopy, phonon spectrum and thermal properties from given force constants (4 atoms): 2 s on 4 vCPUs (Intel Xeon).", "phonopy, phonon density of states from given force constants (4 atoms): 2 s on 4 vCPUs (Intel Xeon).", "phonopy, phonon dispersion from given force constants (4 atoms): 2 s on 4 vCPUs (Intel Xeon).", "Together these used 7.6 vCPU-hours."]}}